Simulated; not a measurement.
{"formula": "ZrTaAl", "space_group": "Imma", "property": "plasma frequency and Fermi velocity", "method": {"name": "r²SCAN", "program": "The DFT code and BoltzTraP2 26.3.1", "known_error": "In our tests on 28 metals, its plasma frequencies missed the measured ones by 13% in the median and were mostly too high, most of all in the magnets Fe and FeSn, at 1.7 and 2.6 times the measured."}, "notes": ["BoltzTraP2 interpolated the bands from 2197 irreducible k-points. The sums over the Fermi surface are at 300 K, without spin–orbit coupling. The plasma frequency is Drude's, unscreened. All electrons are taken to have one mean free path λ, which isn't calculated. Correlations that make electrons heavier are left out."], "structure": {"cell": {"a": 5.323, "b": 5.45, "c": 7.933}, "sites": [["Zr", "4e", 0, 0.25, 0.617], ["Ta", "4c", 0.25, 0.25, 0.25], ["Al", "4a", 0, 0, 0]], "relaxed_in": "r²SCAN", "starting_structure": "a calculated one from the Alexandria database"}, "values": {"plasma_frequency_eV": 3.64, "rms_fermi_velocity_1e5_m_per_s": 3.18, "resistivity_times_mean_free_path_1e-16_ohm_m2": 12.8, "lowest_plasma_frequency_eV": 3.54, "highest_plasma_frequency_eV": 3.77, "resistivity_times_mean_free_path_along_best_axis_1e-16_ohm_m2": 12.1, "resistivity_times_mean_free_path_along_worst_axis_1e-16_ohm_m2": 13.6}, "ground_state": {"method": "r²SCAN", "program": "dft", "energy_above_hull_meV_per_atom": 80, "magnetic_order": "none"}, "notes_on_the_results": {"notes": ["The plasma frequency is 3.77 eV along a, 3.59 along b and 3.54 along c, with a root mean square of 3.64. On their own k-mesh, these sums have 0.96 states per eV and atom at the Fermi level.", "The resistivity times λ is 12.1 × 10⁻¹⁶ Ω m² along b, 12.7 along a and 13.6 along c, with a harmonic mean of 12.8."]}, "run_times": {"this_property": ["r²SCAN single point with band energies (6 atoms, 384 k-points, bands at 102 k-points): 12 s on 4 vCPUs (AMD EPYC).", "r²SCAN single point with band energies, 6 runs (6 atoms, 384 k-points): from 7 s (bands at 298 k-points) to 16 s (bands at 2,197 k-points) on 16 vCPUs (AMD EPYC), summing to 64 s.", "BoltzTraP2, band interpolation and Boltzmann transport, 4 runs (6 atoms): from 5 s (4 bands, 102 irreducible k-points) to 36 s (5 bands, 2,197 irreducible k-points) on 4 vCPUs (AMD EPYC), summing to 56 s.", "Together these used 22 vCPU-minutes."]}}